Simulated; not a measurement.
{"formula": "ScP", "space_group": "Fm-3m", "property": "electron–phonon coupling and superconductivity", "method": {"name": "Harmonic phonons and their coupling to the electrons by linear response in r²SCAN, without spin–orbit coupling, and then the isotropic Eliashberg equations, with an assumed μ* of 0.13, the conventional value (arXiv:cond-mat/9604124), which we take at the phonons' root mean square energy", "program": "dft", "known_error": "In our tests on 39 superconductors it gave 0.3 to 5.5 times the measured transition temperature, and typically 1.3 times, on 20 its λ was typically 1.5 times the value inferred from experiment, and a few metals that hardly superconduct, or don't, got transitions of up to 12 K."}, "notes": ["The mesh of phonons stands for a supercell 15 Å wide. The electrons' smearing of 0.4 eV, with which the phonons were calculated, can hide a weak charge-density wave. For the sums over the Fermi surface, the phonons and their coupling were interpolated onto a much denser mesh.", "A transition temperature of zero means that none was found down to 0.1 K."], "structure": {"cell": {"a": 5.318}, "sites": [["Sc", "4a", 0, 0, 0], ["P", "4b", 0.5, 0.5, 0.5]], "relaxed_in": "r²SCAN", "starting_structure": "a measured one from the Crystallography Open Database"}, "values": {"electron_phonon_coupling_lambda": 0.11, "lambda_by_the_element_that_moves": {"Sc": 0.04, "P": 0.07}, "three_lowest_branches_share_of_lambda_percent": 18, "most_strongly_coupled_share_of_the_zone_that_gives_half_of_lambda_percent": 6, "superconducting_temperature_K": 0.0, "superconducting_temperature_at_other_mu_star_K": {"0.10": 0, "0.16": 0}, "superconducting_temperature_anisotropic_K": 0.0, "sommerfeld_coefficient_with_phonon_enhancement_mJ_per_K2_per_mol_of_formula_units": 0.53, "states_of_both_spins_at_fermi_level_per_eV_per_atom": 0.1, "plasma_energy_eV": 2.7, "root_mean_square_fermi_speed_1e6_m_per_s": 0.72, "coupling_weighted_logarithmic_mean_phonon_energy_meV": 32, "coupling_weighted_root_mean_square_phonon_energy_meV": 35, "lambda_times_mean_square_phonon_energy_meV2": 130, "phonon_energy_below_which_half_of_lambda_lies_meV": 37, "highest_phonon_energy_meV": 45}, "ground_state": {"method": "r²SCAN", "program": "dft", "energy_above_hull_meV_per_atom": 0, "magnetic_order": "none"}, "notes_on_the_results": {"notes": ["With an eighth of the points on the mesh for the Fermi surface, λ comes out 1% higher. The full mesh's density of states is within 3% of the converged one. The phonons' own mesh wasn't refined."]}, "run_times": {"this_property": ["r²SCAN single point (2 atoms, 6×6×6 k-mesh): 4 s on 4 vCPUs (AMD EPYC).", "r²SCAN relaxation, 2 runs (2 atoms, 2 steps): 5 s (13×13×13 k-mesh) and 7 s (18×18×18 k-mesh) on 4 vCPUs (AMD EPYC).", "r²SCAN DFPT electron–phonon coupling with its ground state, Boltzmann resistivity and Eliashberg equations (2 atoms, 12×12×12 k-mesh, 4×4×4 q-mesh, 32×32×32 fine k- and q-mesh): 5.8 min on 16 vCPUs (AMD EPYC).", "Together these used 94 vCPU-minutes."]}}